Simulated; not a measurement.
{"formula": "Ag3PSe4", "space_group": "Pmn2_1", "property": "vacancy", "of": {"defect": "Se vacancy", "site": ["Se", "2a", 0, 0.8105, 0.0744], "charge": 0}, "method": {"name": "r²SCAN supercell, relaxed in a fixed cell", "program": "dft", "known_error": "In 25 pure metals the vacancy's energy was 0.3 eV from the measured one on average and up to 1.1 eV off, and five vacancies other than O's in compounds with a gap were 0.2 to 1.1 eV too low; no alloy or metallic compound was checked, and of magnetic compounds only two oxides, whose O vacancies were 0.3 and 0.9 eV too high."}, "notes": ["It is in a supercell of 64 atoms that repeats every 12.7 Å.", "In the compound the chemical potential of Se is at most its element's, and wherever it is lower, the vacancy costs less by as much.", "Only the neutral defect was calculated, though in a crystal with a gap a charged one may cost less.", "An element's sites are numbered in the order in which the structure lists them.", "The remaining notes are on the crystal's structure and ground state.", "r²SCAN puts Cu's and Ag's filled d levels too high, so such a compound's gap is typically 0.6 to 1.1 eV too narrow, and can close."], "caution": "The crystal's structure or ground state is in some doubt; see the notes after the results.", "structure": {"cell": {"a": 7.959, "b": 7.343, "c": 6.674}, "sites": [["Ag", "2a", 0, 0.1622, 0], ["Ag", "4b", 0.2045, 0.2793, 0.3778], ["P", "2a", 0, 0.7984, 0.4077], ["Se", "2a", 0, 0.0645, 0.5694], ["Se", "2a", 0, 0.8105, 0.0744], ["Se", "4b", 0.2252, 0.6372, 0.5032]], "relaxed_in": "r²SCAN", "starting_structure": "a calculated one from the Materials Project"}, "values": {"formation_energy_with_its_atom_put_in_its_element_eV": 1.03, "the_same_with_no_atom_moved_eV": 1.56, "element_as": "trigonal Se (space group P3_121)", "change_of_net_moment_muB": 0.0}, "ground_state": {"method": "r²SCAN", "program": "dft", "energy_above_hull_meV_per_atom": 2, "magnetic_order": "none"}, "notes_on_the_results": {"notes": ["Of the sites that DFT relaxed, the cheapest is Se2.", "Relaxing moves the nearest atoms: 1 P by 0.24 Å inwards; 1 Ag by 1.12 Å inwards. The distances that shorten by 0.4 Å or more, to under 3.6 Å, are 1 Ag–P from 3.81 to 2.54 Å, 1 Ag–Ag from 4.09 to 3.08 Å and 1 Ag–Se from 4.34 to 3.19 Å.", "The crystal's gap in r²SCAN is 0.84 eV, and the vacancy leaves no level deep in it, and no free electrons or holes. Its filled levels lie in the valence band or near it, so any electrons that it frees lie that low, which doesn't rule out a deep donor.", "A learned potential (PET-OMat) gave DFT its first guesses. It also pushed the atoms around this vacancy to look for other minima, and the lowest that it reached in that way led DFT to the form that counts. Such a search can miss a still lower one. Also relaxed: Se2 from its first guess, 0.10 eV higher (its largest move is Ag's 0.44 Å); Se1 from a pushed guess, 0.11 eV higher (its largest move is Ag's 1.18 Å and its shortest new contact is Ag–P at 2.51 Å); Se3 from a pushed guess, 0.17 eV higher (its largest move is Ag's 1.50 Å and its shortest new contact is Ag–P at 2.47 Å); Se1 from its first guess, 0.19 eV higher; Se3 from its first guess, 0.28 eV higher.", "The remaining notes are on the crystal's structure and ground state.", "The crystal's relaxation moved far from the starting structure."]}, "run_times": {"this_property": ["The learned potential PET-OMat, relaxations of a supercell with a vacancy (63 atoms, 3 defect positions): 75 s on 16 vCPUs (Intel Xeon).", "r²SCAN relaxation in a fixed cell, 10 runs (2×2×2 k-mesh): from 71 s (63 atoms, 7 steps) to 2.5 min (63 atoms, 10 steps) on 16 vCPUs (AMD EPYC), summing to 18 min.", "r²SCAN single point, 24 runs (63 atoms): from 28 s (2×2×2 k-mesh) to 2.3 min (3×3×3 k-mesh) on 16 vCPUs (AMD EPYC), summing to 33 min.", "r²SCAN single point, 2 runs (16 atoms): 22 s (32 k-points) and 53 s (108 k-points) on 4 vCPUs (AMD EPYC).", "Together these used 14 vCPU-hours.", "Its runs, timed or not, include those on the perfect crystal, but not any shared ones behind its element's energy."]}}